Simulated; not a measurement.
{"formula": "Sr3TiVO7", "space_group": "I4mm", "property": "dielectric response", "method": {"name": "r²SCAN+U (U = 1.4 eV on Ti and 1 eV on V) finite displacements for the vibrations and the Born charges, by forces and Berry phases, and PBEsol+U (U = 2.4 eV on V) perturbation theory for the electronic permittivity, at 0 K, in its magnetic order and averaged over that order's domains", "program": "dft", "known_error": "In our tests on magnetic insulators, nearly all with a U, PBEsol's electronic permittivity on its own structures was typically 17% above the measured one (17 crystals, whose mean errors ran from 5 to 40%), and in CrN, where it stood in as it does here, both permittivities were about 35% above those of one measured film."}, "notes": ["The indices and the reflectance, at normal incidence, hold well below the gap and above the vibrations, and the polarisability is by Clausius and Mossotti's relation. A single permittivity is a mean over directions, and the single index and the reflectance follow from the mean electronic permittivity. The principal indices are listed lowest first, and the birefringence is their spread.", "Tensors have x along a and y in the plane of a and b, and a Born tensor is that of the atom at its site's listed position, with a row for each direction of the field. An element's sites are numbered in the structure's order.", "The listed frequencies are harmonic, at Γ and transverse, with each degenerate set given once. Stability away from Γ wasn't calculated.", "The static permittivity is for a cell that keeps its shape, so it leaves out any part from a piezoelectric strain.", "The remaining notes are on the crystal's structure and ground state.", "r²SCAN+U can choose the wrong magnetic order, or give one to a crystal that really has none.", "A U can give moments to a compound with one d electron that really has none, as it does the metal SrVO₃, and VO₂, whose ions really pair."], "caution": "Some of these results are doubtful; see the notes after them.", "structure": {"cell": {"a": 3.911, "c": 20.034}, "sites": [["Sr", "2a", 0, 0, 0], ["Sr", "2a", 0, 0, 0.1766], ["Sr", "2a", 0, 0, 0.365], ["Ti", "2a", 0, 0, 0.7778], ["V", "2a", 0, 0, 0.5828], ["O", "2a", 0, 0, 0.4893], ["O", "2a", 0, 0, 0.6779], ["O", "2a", 0, 0, 0.8747], ["O", "4b", 0, 0.5, 0.0844], ["O", "4b", 0, 0.5, 0.276]], "relaxed_in": "r²SCAN+U (U = 1.4 eV on Ti and 1 eV on V)", "starting_structure": "a calculated one, made by putting other elements into a structure from the Materials Project or the Crystallography Open Database and relaxing it with the learned potential PET-OMat"}, "values": {"static_permittivity": 70.9, "electronic_permittivity": 5.63, "ionic_permittivity": 65.3, "refractive_index": 2.37, "principal_refractive_indices": [2.342, 2.388, 2.388], "birefringence": 0.046, "reflectance_below_the_gap": 0.166, "electronic_polarisability_Å3_per_formula_unit": 22.2, "static_permittivity_tensor": [[93.1, 0, 0], [0, 93.1, 0], [0, 0, 26.6]], "electronic_permittivity_tensor": [[5.7, 0, 0], [0, 5.7, 0], [0, 0, 5.48]], "born_charges_e": [{"site": "Sr1", "mean": 2.52, "tensor": [[2.38, 0, 0], [0, 2.38, 0], [0, 0, 2.79]]}, {"site": "Sr2", "mean": 2.4, "tensor": [[2.55, 0, 0], [0, 2.55, 0], [0, 0, 2.11]]}, {"site": "Sr3", "mean": 2.59, "tensor": [[2.36, 0, 0], [0, 2.36, 0], [0, 0, 3.05]]}, {"site": "Ti", "mean": 6.51, "tensor": [[6.76, 0, 0], [0, 6.76, 0], [0, 0, 6.0]]}, {"site": "V", "mean": 6.12, "tensor": [[6.21, 0, 0], [0, 6.21, 0], [0, 0, 5.93]]}, {"site": "O1", "mean": -2.75, "tensor": [[-1.99, 0, 0], [0, -1.99, 0], [0, 0, -4.27]]}, {"site": "O2", "mean": -2.96, "tensor": [[-2.01, 0, 0], [0, -2.01, 0], [0, 0, -4.86]]}, {"site": "O3", "mean": -2.73, "tensor": [[-2.0, 0, 0], [0, -2.0, 0], [0, 0, -4.2]]}, {"site": "O4", "mean": -2.81, "tensor": [[-5.13, 0, 0], [0, -1.75, 0], [0, 0, -1.53]]}, {"site": "O5", "mean": -3.04, "tensor": [[-5.41, 0, 0], [0, -1.97, 0], [0, 0, -1.74]]}], "infrared_active_frequencies_cm-1": [86, 104, 130, 166, 176, 182, 188, 192, 198, 246, 253, 280, 325, 344, 497, 503, 518, 536, 649, 704], "permittivity_that_each_adds": [0.03, 7.13, 43.6, 0.0, 1.94, 0.06, 2.03, 0.77, 1.98, 0.0, 0.19, 0.34, 4.73, 1.35, 0.01, 0.22, 0.01, 0.83, 0.01, 0.02], "other_optical_frequencies_cm-1": [293, 323], "highest_polar_longitudinal_frequency_cm-1": 729}, "ground_state": {"method": "r²SCAN+U", "program": "dft", "energy_above_hull_meV_per_atom": 4, "magnetic_order": "antiferromagnetic", "kind_of_order_is_decided_in_this_method": false}, "notes_on_the_results": {"notes": ["Perturbation theory here doesn't take r²SCAN with spin, so the electronic permittivity is PBEsol+U's, on the same structure. HSE06 gave no electronic permittivity. In HSE06 the crystal doesn't keep its magnetic order. So PBEsol stood in for HSE06, with a U of 2.4 eV on V. In our tests PBEsol+U's value was 8 to 34% above HSE06's in seven magnets, and 81% in one with a narrow gap, so it doesn't compare well with another crystal's in HSE06.", "Of the 65.3 that the ions add to the mean permittivity, 43.6 comes from the vibration at 130 cm⁻¹ (kinetic energy 73% O and 24% Sr) and 7.13 from that at 104 cm⁻¹ (92% Sr). The polar vibrations' mean frequency, weighted by what each adds and taken over inverse squares, is 136 cm⁻¹.", "The lowest optical vibration's kinetic energy is 69% Sr, 12% V and 12% Ti, and the highest one's 98% O.", "With so narrow a gap the electronic permittivity can be far off.", "For comparison, the crystal was relaxed again and calculated wholly in PBEsol, with a U of 2.4 eV on V. Its volume there is 1.6% smaller. Its gap on the k-mesh is then 0.25 eV. That gives a mean electronic permittivity of 5.63 and a static one of 93.1, with the lowest vibration at 81 cm⁻¹. That relaxation, and any run in PBEsol with phonons or Berry phases, count in this record's times, but not in its values.", "The remaining notes are on the crystal's structure and ground state.", "The magnetic order is undecided, since a last start reached a state below the one that is given, and no other orders were tried there.", "Relaxed from bonds that are long and short in turn from ion to ion, which the starting structure's symmetry forbids, the crystal reaches a state with parallel spins that lies 23 meV per V below the state that is given, with a gap of about 0.6 eV. That shifts atoms by up to 0.06 Å, and the gain includes any tilts or other moves that come with it. So it would distort, and the values are the undistorted crystal's."]}, "run_times": {"this_property": ["r²SCAN+U finite-difference Γ-point phonons with their ground state, 2 runs (24 atoms, spin-polarised): 83 min (72 k-points) and 3.1 h (320 k-points) on 16 vCPUs (AMD EPYC).", "r²SCAN+U single point with Berry-phase polarisation, 31 runs (24 atoms, 7×7×7 k-mesh, spin-polarised): 40 s to 5.9 min each on 16 vCPUs (AMD EPYC), summing to 80 min.", "HSE06 single point (24 atoms, 32 k-points, spin-polarised): 14 min on 16 vCPUs (AMD EPYC).", "PBEsol+U single point, 6 runs (24 atoms, spin-polarised): from 13 s (24 k-points, light settings) to 24 s (32 k-points) on 4 vCPUs, summing to 1.9 min.", "PBEsol+U single point, 3 runs (24 atoms, spin-polarised): from 20 s to 21 s (both of those: 128 k-points) on 16 vCPUs (AMD EPYC), summing to 62 s.", "PBEsol+U search for the lowest filling of the orbitals, 3 runs (24 atoms, 15 k-points, spin-polarised, light settings): 10 s to 2.0 min each on 4 vCPUs, summing to 2.5 min.", "PBEsol+U single point with band energies, 4 runs (24 atoms, 128 k-points, spin-polarised): from 27 s (bands at 12 k-points) to 52 s (bands at 99 k-points) on 16 vCPUs (AMD EPYC), summing to 2.5 min.", "PBEsol+U DFPT permittivity and Born charges with their ground state (24 atoms, 128 k-points, 256-point k-mesh for the field's response in a reduced basis, spin-polarised): 5.5 min on 32 vCPUs (AMD EPYC).", "PBEsol+U relaxation (24 atoms, 64 k-points, spin-polarised, 6 steps): 25 s on 16 vCPUs (AMD EPYC).", "PBEsol+U DFPT Γ-point phonons, permittivity and Born charges with their ground state (24 atoms, 128 k-points, 256-point k-mesh for the field's response in a reduced basis, spin-polarised): 72 min on 32 vCPUs (AMD EPYC).", "Together these used 139 vCPU-hours."]}}